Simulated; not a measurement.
{"formula": "TmFeO3", "space_group": "Pnma", "property": "the electronic and static permittivities, Born charges and optical vibrations at Γ", "method": {"name": "the dielectric response, starting from the crystal as relaxed in r²SCAN", "program": "our DFT code", "run_in": "r²SCAN, with HSE06's ε∞", "as_run": ["Our DFT code calculated the vibrations at Γ and the Born charges in r²SCAN, from the forces and the Berry phases with atoms moved, for the relaxed crystal, in its magnetic order. Perturbation theory here doesn't take that functional with spin, so the electronic permittivity is HSE06's, on the same structure. In our tests HSE06's electronic permittivity was 5% below the measured one in MnO, and 7 to 25% below PBEsol+U's in four oxides."], "by_quantity": ["birefringence: HSE06, on the structure from r²SCAN, of the electrons alone, at long wavelengths; in size", "electronic permittivity: HSE06, on the structure from r²SCAN", "refractive index: HSE06, on the structure from r²SCAN, of the electrons alone, at long wavelengths"], "in_general": "Perturbation theory gives the electronic permittivity and, except in most magnets, the Born charges. Where it can't take the ground state's functional, another stands in. Harmonic vibrations give the ions' part. Against measurements, r²SCAN's electronic permittivity was typically 5% off (HSE06's 2%), at worst 31% high or 66% low, and the top frequency 3%. Across 120 crystals, r²SCAN's static permittivity was typically 4% off below 20, and 21% above. Our DFT code gives the electrons' response and force constants. A repeat uses VASP. Our own scripts take slopes where runs give only forces or Berry phases, impose symmetry and sum rules, find the modes, and apply Gonze and Lee's formulas.", "caveats": ["Our PAW files hold the 4f electrons of Tm in the core, as those of a trivalent ion, so its 4f moments and levels are left out unless a method treats that shell by name."]}, "notes": ["Our DFT code calculated the vibrations at Γ and the Born charges in r²SCAN, from the forces and the Berry phases with atoms moved, for the relaxed crystal, in its magnetic order. Perturbation theory here doesn't take that functional with spin, so the electronic permittivity is HSE06's, on the same structure. In our tests HSE06's electronic permittivity was 5% below the measured one in MnO, and 7 to 25% below PBEsol+U's in four oxides."], "values": {"electronic_permittivity": "4.93 (in HSE06, on the structure from r²SCAN)", "static_permittivity": 28.4, "refractive_index": "2.221 (in HSE06, on the structure from r²SCAN)", "birefringence": "0.059 (in HSE06, on the structure from r²SCAN)", "lowest_optical_vibration_at_Γ_in_cm⁻¹": "70 (in r²SCAN)", "highest_vibration_at_Γ_without_the_longitudinal_shift_in_cm⁻¹": "631 (in r²SCAN)", "highest_vibration_at_Γ_with_the_longitudinal_shift_in_cm⁻¹": 698}, "structure": {"cell": {"a": 5.558, "b": 7.544, "c": 5.19}, "sites": [["Tm", "4c", 0.074, 0.25, 0.4779], ["Fe", "4a", 0, 0, 0], ["O", "4c", 0.4546, 0.25, 0.6216], ["O", "8d", 0.1929, 0.5618, 0.6897]], "relaxed_in": "r²SCAN", "starting_structure": "a measured one from the Crystallography Open Database"}, "notes_on_the_results": {"notes": ["Electronic permittivity ε∞, with the ions held: 5.07 along a, 4.81 along b and 4.93 along c, with a mean of 4.93. Well below the gap and above the vibrations, the mean gives a refractive index of 2.221, and the birefringence is 0.059.", "Born charges in e, as means over directions: Tm +3.80 (principal values +3.53, +3.69 and +4.16), Fe +4.30, O1 −2.71 (principal values −3.34, −2.81 and −1.96), O2 −2.70 (principal values −3.54, −2.39 and −2.15).", "Static permittivity, with the ions free and the cell held: 26.3 along a, 31.7 along b and 27.2 along c, with a mean of 28.4. Of the 23.4 that the ions add to the mean, 4.37 comes from the vibration at 145 cm⁻¹ (kinetic energy 59% O, 27% Tm and 14% Fe), 3.30 from that at 232 cm⁻¹ (57% O and 38% Fe) and 3.20 from that at 240 cm⁻¹ (69% Fe and 28% O). The lowest vibration that adds 0.1 or more is at 109 cm⁻¹ (79% Tm and 18% Fe), and adds 0.15. The polar vibrations' mean frequency, weighted by what each adds and taken over inverse squares, is 213 cm⁻¹.", "Optical vibrations at Γ, without the longitudinal shift, run from 70 to 631 cm⁻¹, and number 57. The lowest one's kinetic energy is 77% Tm and 14% O, and the highest one's 100% O. With the field that a long polar wave brings, the highest frequency in any direction is 698 cm⁻¹, and that vibration's kinetic energy is 81% O and 15% Fe.", "For comparison, the crystal was relaxed again and calculated wholly in PBEsol, with a U of 3.5 eV on Fe. Its volume there is 0.2% smaller. That gives a mean electronic permittivity of 6.37 and a static one of 26.9, with the lowest vibration at 67 cm⁻¹."]}, "run_times": {"this_calculation": ["Our DFT code, r²SCAN finite-difference Γ-point phonons with their ground state (20 atoms, 72 k-points, spin-polarised): 8.2 min on 16 vCPUs (AMD EPYC).", "Our DFT code, r²SCAN single point with Berry-phase polarisation, 18 runs (20 atoms, 144 k-points, spin-polarised): 66 s to 2.5 min each on 16 vCPUs, summing to 30 min.", "Our DFT code, HSE06 single point (20 atoms, 24 k-points, spin-polarised): 91 s on 16 vCPUs (AMD EPYC).", "Our DFT code, HSE06 DFPT permittivity and Born charges with their ground state (20 atoms, 24 k-points, spin-polarised): 9.8 min on 32 vCPUs (AMD EPYC).", "Our DFT code, PBEsol+U single point (20 atoms, 54 k-points, spin-polarised): 44 s on 4 vCPUs (Intel Xeon).", "Our DFT code, PBEsol+U single point (20 atoms, 200 k-points, spin-polarised): 13 s on 16 vCPUs (AMD EPYC).", "Our DFT code, PBEsol+U relaxation (20 atoms, 54 k-points, spin-polarised, 6 steps): 75 s on 16 vCPUs (Intel Xeon).", "Our DFT code, PBEsol+U single point with band energies, 2 runs (20 atoms, 200 k-points, spin-polarised): 17 s (bands at 35 k-points) and 20 s (bands at 101 k-points) on 16 vCPUs (AMD EPYC).", "Our DFT code, PBEsol+U DFPT Γ-point phonons, permittivity and Born charges with their ground state (20 atoms, 72 k-points, 288-point k-mesh for the field's response in a reduced basis, spin-polarised): 15 min on 16 vCPUs (AMD EPYC).", "Together these used 20 vCPU-hours."]}}